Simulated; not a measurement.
{"defect": "N in place of O", "place": "2.3 Å from the electrode's outer plane at interface 1", "stack": "amorphous SiO₂ between TaN(001) electrodes with 4.0 more O per nm²", "series": ["N in place of O, in a stack of amorphous SiO₂ between TaN(001) electrodes with 4.0 more O per nm², by its depth", "Impurities in place of O at interface 1, in a stack of amorphous SiO₂ between TaN(001) electrodes with 4.0 more O per nm², by the element", "N in place of O at the interface, for amorphous SiO₂ between electrodes, by the electrode"], "model": "The clean cell has 281 atoms and an area of 126 Å², with sides of 11.2 and 11.2 Å. It repeats the electrode and the oxide with no vacuum, so it's a shorted capacitor with two interfaces, whose outer planes of metal are 19.9 Å apart. The electrode is 5 atomic planes of stoichiometric rock-salt TaN(001). It has r²SCAN's lattice. The oxide has 5 O atoms beyond its formula for each interface. The learned potential PET-MAD melted the oxide and cooled it over 19 ps to its bulk's density, with springs that kept the electrode whole, the silica fully bonded and the layers from mixing. r²SCAN took the lowest of 3 such stacks, tried 28 local disturbances on it (none of the last round lowered it by over 0.06 eV), and relaxed its atoms and period. It is one model, and a real interface has many structures. A barrier comes from a straight line through the oxide's inner potentials, extended towards the metal, though in a glass they can bend. ", "method": "Plane-wave PAW DFT, with waves that fade out about a cutoff of 510 eV and end at 561, a shifted 2×2×1 k-mesh and 0.2 eV of Gaussian smearing, extrapolated to none. The meta-GGA r²SCAN relaxed all the atoms. The screened hybrid HSE06, the meta-GGA LAK and the GGA PBEsol are single points on its structures. Each functional's last run had a search for lower electronic states, and a free spin unless a note says otherwise. A hybrid gives the oxide the widest gap of these, and is the least suited to the metal. The learned potential PET-MAD relaxed 13 starts at this site. r²SCAN relaxed 1 of the resulting forms. Before r²SCAN's lowest form was chosen, another learned potential relaxed 64 distortions of the best so far, which gave no new form to try. The lattice is the clean stack's. Every formation energy includes r²SCAN's step to a 4×4×1 mesh, which is +0.01 eV. The oxide's band edges are its bulk's in the same functional, lined up by the potential at its inner atoms. A glass's lie in the tails of its bands. The cell is neutral, so any charge on the defect comes from the electrodes, whose Fermi level sets it. Every value is for this cell's 8.0 × 10¹³ defects per cm², with no correction to a lone defect. Inside the oxide that density favours smaller charges, lowers a positive defect's levels and raises a negative one's. No value has vibrations or temperature.", "known_errors": "Against 10 measured barriers for electrons, in stacks with stoichiometric interfaces, HSE06 was 1.34 eV off on average (42% of their size), mostly too low. That failed our check, as it did no better between like cases than predicting no change. Against 8 measured barriers for electrons, in stacks with oxidised interfaces, HSE06 was 0.80 eV off on average (25% of their size), mostly too low. That failed our check, as it did no better between like cases than predicting no change. A defect's shift of the barrier had the measured sign in 9 of 9 cases in HSE06, as a median over sites, though 7 of those medians were under 0.1 eV. No formation energy or size of a shift was checked. Where this model's barriers differ from a real gate's, a defect inside the oxide can take another charge there, and its energy differs by about its charge times that. In r²SCAN, doubling the cell's area (at one k-point) lowered the formation energies of charged defects inside the oxide by 0.07 to 0.21 eV in HfO₂ (four cases, averaging 3.5% of their mean size) and by 0.4 to 0.5 eV in SiO₂ (three, 23%). It moved two in amorphous Al₂O₃ by −0.1 and +0.7 eV, the second of which had rebuilt the small cell's glass, and two at an interface by up to 0.06 eV. A harder search, from other random starts, agreed within 0.02 eV in 22 of 23 sampled cases, and lowered one O vacancy in a glass by 1.4 eV (23%). Both used only PET-MAD. Further starts from another learned potential lowered 5 of 50 cases by over 0.1 eV, by a median of 0.4 eV (19%) and up to 4.8, and the method says whether this case had those. No search annealed, so a lower form can still be missed, above all in a glass.", "conventions": "A formation energy exchanges atoms with N₂ molecules and O₂ molecules. Edges and peaks count from the Fermi level, and the near atoms' places from the defect, with z rising through the oxide from interface 1 to 2. The barrier runs from the Fermi level to the oxide's conduction edge. The bands' shift fades towards a far electrode because the two are shorted. The barrier's shift follows that of the bands back to the nearer interface, and a positive one raises the electrode's effective work function. A peak is one in the density of Kohn–Sham states on the oxide's atoms near the defect, between −5 and +2.8 eV, and isn't a charge transition level. An orbital of both spins that lay wholly on those atoms would count as two states.", "the_site_in_the_clean_stack_in_r²SCAN": [{"atom": "O275", "bonds_angstrom": ["Si 1.62", "Ta 1.97"], "bader_charge": -1.48}], "formation_energy_eV": {"HSE06": 2.96, "LAK": 2.8, "r²SCAN": 2.79, "PBEsol": 2.75}, "electron_barrier_of_the_clean_interface_eV": {"HSE06": 3.34, "LAK": 2.73, "r²SCAN": 3.01, "PBEsol": 2.63}, "shift_of_that_barrier_eV": {"HSE06": -0.03, "LAK": -0.02, "r²SCAN": -0.02, "PBEsol": -0.02}, "agreement_of_the_functionals": {"formation_energy": "the same sign in all, with a spread of 0.21 eV, or 7% of its mean size", "shift_of_the_barrier": "within 0.02 eV of zero in some, with a spread of 0.01 eV"}, "relaxed_structure": {"r²SCAN": {"bonds_angstrom": {"N282": {"Si195": 1.69, "Ta116": 1.79}}, "broken_bonds_angstrom": {"N82–Ta116": 2.85}, "largest_move_of_a_host_atom_angstrom": {"within 5 Å": 0.37, "beyond": 0.23}, "near_atoms_angstrom": {"N282": [0.0, 0.0, 0.0], "Si195": [0.63, 0.18, 1.56], "Ta116": [-0.17, -0.11, -1.77], "O180": [1.84, 1.28, 1.59], "O236": [1.33, -1.14, 2.17], "O151": [-0.47, 0.44, 2.72], "N112": [-2.23, -0.54, -2.06], "N122": [1.91, 0.37, -2.44], "N106": [-0.6, 1.97, -2.43], "N111": [0.29, -2.18, -2.35], "O159": [1.73, 2.74, -0.5], "O192": [2.75, -1.86, -0.39], "Si245": [2.77, 2.06, 0.53], "O240": [-1.64, -3.15, -0.24], "O256": [-1.27, 2.74, 2.0], "Si203": [-1.64, 1.49, 2.96], "Ta126": [1.47, 2.51, -2.37]}}}, "electrons": {"HSE06": {"oxide_edges_nearest_the_defect_in_the_clean_stack_eV": {"valence": -4.13, "conduction": 3.34}, "those_edges_as_the_layer_of_defects_shifts_them_eV": {"valence": -4.17, "conduction": 3.31}, "peaks_that_it_adds_in_that_gap": [{"eV": -3.61, "state": "filled", "states_on_the_near_atoms": 2.7, "mostly_on": ["N282"]}], "bader_electrons_gained_by_the_electrode": -0.23, "bader_charges": {"N282": -1.69, "Si195": 3.3, "Ta116": 2.48}, "their_changes_from_the_clean_stack": {"Si195": -0.03, "Ta116": 0.15}, "spin_on_the_near_atoms_muB": 0.0, "shift_of_the_oxide's_bands_eV_by_distance_from_that_interface": {"4 Å": -0.03, "7 Å": -0.03, "10 Å": -0.02, "13 Å": 0.0, "16 Å": -0.01}}, "LAK": {"oxide_edges_nearest_the_defect_in_the_clean_stack_eV": {"valence": -3.5, "conduction": 2.72}, "those_edges_as_the_layer_of_defects_shifts_them_eV": {"valence": -3.52, "conduction": 2.7}, "peaks_that_it_adds_in_that_gap": [{"eV": -3.17, "state": "filled", "states_on_the_near_atoms": 2.7, "mostly_on": ["N282"]}], "bader_electrons_gained_by_the_electrode": -0.24, "bader_charges": {"N282": -1.73, "Si195": 3.35, "Ta116": 2.54}, "their_changes_from_the_clean_stack": {"Si195": -0.03, "Ta116": 0.15}, "spin_on_the_near_atoms_muB": 0.0, "shift_of_the_oxide's_bands_eV_by_distance_from_that_interface": {"4 Å": -0.03, "7 Å": -0.02, "10 Å": -0.01, "13 Å": 0.0, "16 Å": -0.01}}, "r²SCAN": {"oxide_edges_nearest_the_defect_in_the_clean_stack_eV": {"valence": -3.36, "conduction": 3.01}, "those_edges_as_the_layer_of_defects_shifts_them_eV": {"valence": -3.38, "conduction": 2.98}, "peaks_that_it_adds_in_that_gap": [{"eV": -3.05, "state": "filled", "states_on_the_near_atoms": 2.6, "mostly_on": ["N282"]}, {"eV": 2.63, "state": "empty", "states_on_the_near_atoms": 0.6, "mostly_on": ["N282", "Si195"]}], "bader_electrons_gained_by_the_electrode": -0.23, "bader_charges": {"N282": -1.68, "Si195": 3.32, "Ta116": 2.44}, "their_changes_from_the_clean_stack": {"Si195": -0.03, "Ta116": 0.15}, "spin_on_the_near_atoms_muB": 0.0, "shift_of_the_oxide's_bands_eV_by_distance_from_that_interface": {"4 Å": -0.03, "7 Å": -0.02, "10 Å": -0.02, "13 Å": 0.0, "16 Å": -0.01}}, "PBEsol": {"oxide_edges_nearest_the_defect_in_the_clean_stack_eV": {"valence": -3.0, "conduction": 2.63}, "those_edges_as_the_layer_of_defects_shifts_them_eV": {"valence": -3.03, "conduction": 2.6}, "peaks_that_it_adds_in_that_gap": [{"eV": -2.79, "state": "filled", "states_on_the_near_atoms": 2.5, "mostly_on": ["N282"]}, {"eV": 2.51, "state": "empty", "states_on_the_near_atoms": 0.6, "mostly_on": ["N282", "Si195"]}], "bader_electrons_gained_by_the_electrode": -0.21, "bader_charges": {"N282": -1.6, "Si195": 3.23, "Ta116": 2.3}, "their_changes_from_the_clean_stack": {"Si195": -0.03, "Ta116": 0.13}, "spin_on_the_near_atoms_muB": 0.0, "shift_of_the_oxide's_bands_eV_by_distance_from_that_interface": {"4 Å": -0.02, "7 Å": -0.02, "10 Å": -0.02, "13 Å": 0.01, "16 Å": 0.0}}}, "run_times": ["search of the defect's forms with the learned potential PET-MAD (281 atoms): 181 s on 16 vCPUs (Intel Xeon).", "relaxation with r²SCAN, 2 runs (281 atoms): 135 to 458 s each on 16 vCPUs (AMD EPYC).", "single point with r²SCAN, 4 runs (281 atoms): 388 to 1,809 s each on 32 vCPUs (AMD EPYC, Intel Xeon).", "relaxations with a learned potential, and not DFT (281 atoms): 13 s on one shared H100.", "single point with HSE06, 2 runs (281 atoms): 192 to 241 s each on one H200.", "single point with LAK, 2 runs (281 atoms): 858 to 1,482 s each on 32 vCPUs (AMD EPYC).", "single point with PBEsol, 2 runs (281 atoms): 390 to 597 s each on 32 vCPUs (AMD EPYC)."]}